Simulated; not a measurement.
{"formula": "Ac2ZrN2S2", "space_group": "I4/mmm", "property": "effective masses", "method": {"name": "r²SCAN without spin–orbit coupling or phonons, as the bare bands' conductivity masses, averaged over each edge's carriers at 300 K", "program": "The DFT code and BoltzTraP2 26.3.1", "known_error": "In our tests against HSE06 with spin–orbit coupling, r²SCAN's mean masses were 8% off for the electrons of 12 semiconductors and 13% off for the holes of nine, which were mostly too light."}, "notes": ["A carrier's mass is the harmonic mean over directions.", "The distance to the next band is the least at one k-point, among the states within 0.1 eV of the edge.", "Spin–orbit coupling on its heavy atoms can change the masses markedly.", "Spin–orbit coupling splits a degenerate valence top, and can make the holes' density-of-states mass lighter.", "Coordinates of k are in the reciprocal axes of the conventional cell.", "The remaining notes are on the crystal's structure and ground state.", "The gap in r²SCAN is typically 20 to 30% too narrow, by our tests."], "caution": "Some of these results are doubtful; see the notes after them.", "structure": {"cell": {"a": 4.342, "c": 15.209}, "sites": [["Ac", "4e", 0, 0, 0.3798], ["Zr", "2a", 0, 0, 0], ["N", "4c", 0, 0.5, 0], ["S", "4e", 0, 0, 0.1748]], "relaxed_in": "r²SCAN", "starting_structure": "a calculated one from the Alexandria database"}, "values": {"electron_mass_mₑ": 0.34, "electron_masses_by_direction_mₑ": {"in the ab plane": 0.23, "along c": 10}, "electron_density_of_states_mass_mₑ": 0.95, "effective_density_of_conduction_states_at_300_K_per_cm3": 2.3e+19, "conduction_bottom_at": "Γ", "distance_to_the_next_conduction_band_eV": 0.04, "hole_mass_mₑ": 0.48, "hole_masses_by_direction_mₑ": {"in the ab plane": 0.32, "along c": 9.4}, "hole_density_of_states_mass_mₑ": 1.3, "effective_density_of_valence_states_at_300_K_per_cm3": 3.8e+19, "valence_top_at": "Γ", "distance_to_the_next_valence_band_eV": 0.0}, "ground_state": {"method": "r²SCAN", "program": "dft", "energy_above_hull_meV_per_atom": 0, "magnetic_order": "none"}, "notes_on_the_results": {"notes": ["Two bands meet at the valence top, to within 5 meV.", "With spin–orbit coupling the conduction bottom is at the zone-boundary point k = (0, 0, 1), so the electrons' masses may differ from these."]}, "run_times": {"this_property": ["r²SCAN single point with band energies, 4 runs (7 atoms, 64 k-points): from 4 s (bands at 1 k-point) to 26 s (bands at 208 k-points) on 4 vCPUs (Intel Xeon), summing to 61 s.", "r²SCAN single point with band energies, 3 runs (7 atoms, 64 k-points): from 8 s (bands at 246 k-points) to 9 s (bands at 320 k-points) on 16 vCPUs (AMD EPYC), summing to 26 s.", "BoltzTraP2, band interpolation and Boltzmann transport (7 atoms, 6 bands, 624 irreducible k-points): 21 s on 4 vCPUs (Intel Xeon).", "Together these used 12 vCPU-minutes."]}}